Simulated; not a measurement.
{"formula": "C21H30CuF6Sb", "space_group": "R3", "property": "refractive index and optical absorption", "method": {"name": "r²SCAN+rVV10 by independent particles, moved to HSE06's gap, without excitons, local fields, phonons or spin–orbit coupling", "program": "dft", "known_error": "In our tests on three crystals of molecules or rare-gas atoms the refractive index was 6 to 9% too high, partly because their relaxed cells are denser than the measured ones."}, "notes": ["If p, d or f levels of Sb form a band edge, spin–orbit coupling mixes them, which can brighten a weak or forbidden transition, though not one that parity forbids, and can shrink the spread between polarisations.", "The onsets rest on HSE06's gap, which is too narrow in such crystals, and leave out excitons, which lower a real edge and so take back much of that error, or reverse it. In our two tests, that gap lay 0.3 and 0.4 eV above the measured edge of absorption.", "The remaining notes are on the crystal's structure and ground state.", "r²SCAN+rVV10 puts Cu's and Ag's filled d levels too high, so such a compound's gap is typically 0.6 to 1.1 eV too narrow, and can close."], "values": {"refractive_index_at_long_wavelengths": 1.68, "electronic_permittivity": 2.81, "refractive_index_at_589_nm": 1.7, "refractive_index_at_589_nm_by_polarisation": {"across c": 1.74, "along c": 1.63}, "birefringence_at_long_wavelengths": 0.086, "birefringence_at_589_nm": 0.101, "abbe_number": 39, "onset_of_direct_absorption_at_1_per_μm_eV": 4.88, "onset_above_band_gap_eV": 0.13, "onset_of_direct_absorption_at_10_per_μm_eV": 5.65, "direct_absorption_at_589_nm_per_μm": 0, "efficiency_of_an_ideal_solar_cell_0.5_μm_thick_by_direct_absorption_percent": 0.0}, "structure": {"cell": {"a": 11.141, "c": 13.786}, "sites": [["Cu", "3a", 0, 0, -0.0012], ["C", "9b", 0.0014, 0.809, 0.0032], ["C", "9b", 0.0095, 0.7581, 0.1034], ["C", "9b", 0.0346, 0.4405, 0.7317], ["C", "9b", 0.0872, 0.6767, 0.085], ["C", "9b", 0.086, 0.2195, 0.9807], ["C", "9b", 0.0975, 0.5408, 0.8176], ["C", "9b", 0.2076, 0.4435, 0.0595], ["Sb", "3a", 0, 0, 0.7057], ["H", "9b", 0.0306, 0.341, 0.7359], ["H", "9b", 0.0526, 0.2245, 0.9077], ["H", "9b", 0.0444, 0.797, 0.4844], ["H", "9b", 0.031, 0.1283, 0.1657], ["H", "9b", 0.036, 0.5009, 0.8837], ["H", "9b", 0.0378, 0.5997, 0.0279], ["H", "9b", 0.1208, 0.7542, 0.8095], ["H", "9b", 0.1543, 0.0231, 0.4466], ["H", "9b", 0.1527, 0.7424, 0.6172], ["H", "9b", 0.1751, 0.0629, 0.3216], ["F", "9b", 0.0905, 0.9295, 0.6276], ["F", "9b", 0.1583, 0.0858, 0.7871]], "relaxed_in": "r²SCAN+rVV10", "starting_structure": "a measured one from the Crystallography Open Database"}, "ground_state": {"method": "r²SCAN+rVV10", "program": "dft", "energy_above_hull_meV_per_atom": 118, "magnetic_order": "none"}, "notes_on_the_results": {"notes": ["Every transition is moved up by 0.85 eV, which makes the least direct gap 4.76 eV, as in HSE06. That is also its band gap, to within 0.02 eV.", "The transition across r²SCAN+rVV10's least direct gap, at Γ, is weak: its Kane energy 2|p|²/m is 0.10 eV, as a mean over polarisations (0.15 across c and 0.00 along c). That is summed over the 2 transitions within about 0.03 eV of the lowest. The first transition at that point whose mean Kane energy is 1 eV or more lies 0.92 eV higher.", "Some polarisation reaches 1 per μm at 4.85 eV, and at 5.01 eV all of them do, a spread of 0.15 eV. By axis, it is first reached at 4.85 eV across c and 5.01 eV along c.", "Up to 12 eV, the mean ε₂, smoothed by 0.1 eV, has 6 peaks, of which the lowest in energy and the most prominent are 0.15 at 5.0 eV, 7.1 at 5.8 eV, 1.8 at 8.6 eV and 3.9 at 11.1 eV.", "The remaining notes are on the crystal's structure and ground state.", "Its volume ends 5% smaller than in the measured structure from which it began. The calculation leaves out thermal and zero-point expansion."]}, "run_times": {"this_property": ["HSE06 single point with band energies (59 atoms, 3×3×3 k-mesh, bands at 4 k-points): 43 s on 16 vCPUs (AMD EPYC).", "r²SCAN+rVV10 single point with independent-particle optics (59 atoms, 32 k-points, 224 bands, k·p interpolation between the k-points): 16 s on 16 vCPUs (AMD EPYC).", "r²SCAN+rVV10 single point with independent-particle optics (59 atoms, 32 k-points, 1 k-point for the optics, 85 empty bands): 14 s on 16 vCPUs (AMD EPYC).", "Together these used 19 vCPU-minutes."]}}